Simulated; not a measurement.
{"case": "As in place of Ge at the interface of NiGe(010) on Ge(001)", "method": "The results below are calculated by density functional theory, and not measured. Each follows the name of its functional. The learned potential PET-MAD relaxed 255 starting structures. From its lowest and displacements of the best, r²SCAN in our DFT code (PAW, 500 eV, Gaussian smearing of 0.1 eV) relaxed 25 to 0.02 eV/Å on a shifted 3×3 k-mesh, and gave the listed sites' values on 5×5. The slab has a dipole correction. Its two ends are held, at the distance that PET-MAD's relaxation or else the clean cell gave, unless r²SCAN's stress across it was over 0.3 GPa and so reset that. HSE06, also in our DFT code, ran on the whole cell at r²SCAN's structures. Its value is its difference from r²SCAN on 2×2, added to r²SCAN's. Taking that on 2×2 with another shift instead moves the energies and shifts that are given by up to 0.05 eV. For 5 of HSE06's sites our DFT code warned that a state with a gap or unpaired electrons might lie lower, which wasn't pursued. Band edges are the bulk crystal's in the same functional, placed in the cell by the potential at its atoms. For the lower density, only each region's lowest site, and any undistorted rival of a distorted one, were relaxed again by r²SCAN in a wider cell, with spin where they had it and values on 3×3. The meshes leave a change of under about 0.03 eV between the densities unresolved. A site has spin only where a moment is given. Nothing has spin–orbit coupling.", "check_against_measurements": "This method failed its check against measurements: r²SCAN missed 14 segregation and partition energies at silicides and germanides by 0.46 eV (root mean square), against 0.28 eV for guessing zero, though nearly all of those rest on one study each and about half weren't at equilibrium. Its shifts at the lowest site missed 22 measured changes in the effective barrier, mostly at unknown densities of dopant, by 0.26 eV, against 0.29 eV for guessing no change, and had the right sign for only 11 of the 15 that were 0.1 eV or more. No measurement tested the segregation energy from the semiconductor's interior, which site is lowest, the barriers themselves, or any value in HSE06 or at the lower density.", "numerical_checks": "In 24 cases at contacts, r²SCAN single points in VASP came within 0.08 eV of our DFT code's for one segregation energy each and any shift, and a finer k-mesh moved those by up to 0.04 eV. A longer search found no lower site for that energy but for a form of Se in Si that only a dense sheet can take. A slab thinner by a fifth moved four dopants' energies at one contact by up to 0.07 eV from the semiconductor's interior and 0.13 eV from the metal's.", "limits": "This is one ordered interface at 0 K, with one dopant atom in each cell. It has no steps, dislocations, vacancies, clusters or second phases, which can dominate a real sample, and nothing tests whether so much of the dopant would dissolve.", "interface": "Calculated figures here are r²SCAN's, unless another method is named. NiGe (MnP type, space group Pnma, with a = 5.31, b = 3.45 and c = 5.80 Å before straining) is laid with its (010) face on Ge(001), and its [0 0 1] direction along the semiconductor's [1 0 0]. The semiconductor has r²SCAN's own lattice, and the contact is strained to fit it, by −2.2% along that direction and +6.9% across it. This orientation was picked because it fits a small cell, and needn't be the one in which a real film grows. The Ge ends in a plane of 4 Ge. The next plane has 2 Ge, and the one over it 4 Ni and 4 Ge. At the interface, 2 Ge lie off the contact's own sites, and are counted with it. The bonds from the semiconductor to the contact, up to 1.2 times the sum of the covalent radii, are 6 Ge–Ni of 2.45 to 2.54 Å and 4 Ge–Ge of 2.48 to 2.53 Å. The slab has 30 Å of the semiconductor under 16 Å of the contact. The contact's far face is held on the strained crystal's sites, and is bare. Hydrogen closes every bond of the semiconductor's far face. The learned potential PET-MAD searched over where each crystal ends and how the two lie, with single atoms of Ni and Ge added or removed, and r²SCAN relaxed 10 of its lowest structures. The lowest of those was taken. Short anneals with that potential then found no lower arrangement of the same atoms. The search may have missed a lower structure, and kept only abrupt ones, so any mixing or further reaction of the two crystals is left out. The structure wasn't compared with a measured one.", "definitions": "The segregation energy is that of the cell with As on the lowest site found at the interface, less that with it on the lowest found in one side's interior, both in place of Ge. It is negative where the dopant prefers the interface, which reaches from about 3.9 Å under the boundary to 4.3 Å over it. The boundary is the height at which Ge, below, meets NiGe. The energies in sites count from that lowest site at the interface. Every cell is neutral and has one dopant, so in an interior too the dopants form a sheet. Its carriers can pass to the other side, 1 to 2 nm away, so that reference isn't a bulk crystal's at a set Fermi level. The shift is the doped cell's barrier for electrons less the clean cell's, from the electrostatic potential at the deep atoms of each side, so that it includes any band bending in the first 1 to 2 nm. The barrier for holes changes by as much the other way. A barrier lies between the Fermi level and a band edge of bulk Ge, and is negative where the Fermi level is in that band. As was also tried in place of Ni or as an interstitial, with DFT only where the potential put that near the lowest. Sites that replace different atoms are compared at the chemical potentials that the crystals Ge and NiGe set.", "warnings": ["HSE06 had a coarse k-mesh here, on which other contacts' shifts were up to about 0.1 eV off.", "Some of these results are doubtful; see the notes after them."], "dopant_density_in_1e14_per_cm2": 1.55, "segregation_energy_eV": {"from the interior of Ge": {"r2SCAN": -0.79, "HSE06": -0.88}, "from the interior of NiGe": {"r2SCAN": -0.2, "HSE06": -0.28}}, "electron_barrier_shift_eV": {"r2SCAN": -0.04, "HSE06": -0.05}, "lowest_site_at_the_interface": {"relaxed_in": "r2SCAN", "place": "the first atomic layer of NiGe", "sort": "in place of Ge", "height_over_the_boundary_A": 0.3, "neighbours": "4 Ge at 2.41 to 2.57 Å and 1 Ni at 2.47 Å", "replaces_atom": 101}, "partition_energy_eV": {"inside NiGe less inside Ge": {"r2SCAN": -0.59, "HSE06": -0.6}}, "barriers_eV": {"r2SCAN": {"clean": {"for electrons": 0.35, "for holes": 0.01}, "doped": {"for electrons": 0.31, "for holes": 0.05}}, "HSE06": {"clean": {"for electrons": 0.64, "for holes": 0.11}, "doped": {"for electrons": 0.59, "for holes": 0.16}}}, "at_a_lower_density_in_r2SCAN": {"dopant_density_in_1e14_per_cm2": 0.78, "segregation_energy_eV": {"from the interior of Ge": -0.68, "from the interior of NiGe": -0.24}, "electron_barrier_shift_eV": -0.01, "neighbours_at_the_interface": "4 Ge at 2.41 to 2.58 Å and 1 Ni at 2.48 Å"}, "sites": [{"relaxed_in": "r2SCAN", "place": "the interior of Ge", "sort": "in place of Ge", "height_over_the_boundary_A": -16.0, "neighbours": "4 Ge at 2.52 to 2.53 Å", "replaces_atom": 40, "counts_as_the_interface": false, "energy_eV": {"r2SCAN": 0.79, "HSE06": 0.88}, "raises_the_upper_ends_levels_against_the_lowers_by_eV": {"r2SCAN": 0.72}}, {"relaxed_in": "r2SCAN", "place": "the seventh atomic layer of Ge", "sort": "in place of Ge", "height_over_the_boundary_A": -8.9, "neighbours": "4 Ge at 2.51 to 2.52 Å", "replaces_atom": 45, "counts_as_the_interface": false, "energy_eV": {"r2SCAN": 0.63}, "raises_the_upper_ends_levels_against_the_lowers_by_eV": {"r2SCAN": 0.63}}, {"relaxed_in": "r2SCAN", "place": "the third atomic layer of Ge", "sort": "in place of Ge", "height_over_the_boundary_A": -3.2, "neighbours": "4 Ge at 2.48 to 2.53 Å", "replaces_atom": 76, "counts_as_the_interface": true, "energy_eV": {"r2SCAN": 0.26, "HSE06": 0.24}, "electron_barrier_shift_eV": {"r2SCAN": -0.39, "HSE06": -0.45}}, {"relaxed_in": "r2SCAN", "place": "the first atomic layer of Ge", "sort": "in place of Ge", "height_over_the_boundary_A": -0.4, "neighbours": "3 Ge at 2.47 to 2.53 Å and 1 Ni at 2.59 Å", "replaces_atom": 78, "counts_as_the_interface": true, "energy_eV": {"r2SCAN": 0.11}, "electron_barrier_shift_eV": {"r2SCAN": -0.12}}, {"relaxed_in": "r2SCAN", "place": "the first atomic layer of NiGe", "sort": "in place of Ge", "height_over_the_boundary_A": 0.3, "neighbours": "4 Ge at 2.41 to 2.57 Å and 1 Ni at 2.47 Å", "replaces_atom": 101, "counts_as_the_interface": true, "energy_eV": {"r2SCAN": 0.0, "HSE06": 0.0}, "electron_barrier_shift_eV": {"r2SCAN": -0.04, "HSE06": -0.05}}, {"relaxed_in": "r2SCAN", "place": "the second atomic layer of NiGe", "sort": "in place of Ge", "height_over_the_boundary_A": 1.8, "neighbours": "4 Ni at 2.35 to 2.52 Å and 2 Ge at 2.52 to 2.77 Å", "replaces_atom": 87, "counts_as_the_interface": true, "energy_eV": {"r2SCAN": 0.13}, "electron_barrier_shift_eV": {"r2SCAN": 0.0}}, {"relaxed_in": "r2SCAN", "place": "the second atomic layer of NiGe", "sort": "in place of Ge", "height_over_the_boundary_A": 1.9, "neighbours": "4 Ni at 2.32 to 2.38 Å and 1 Ge at 2.40 Å", "replaces_atom": 88, "counts_as_the_interface": true, "energy_eV": {"r2SCAN": 0.04, "HSE06": 0.1}, "electron_barrier_shift_eV": {"r2SCAN": -0.03, "HSE06": -0.02}}, {"relaxed_in": "r2SCAN", "place": "the interior of NiGe", "sort": "in place of Ge", "height_over_the_boundary_A": 8.4, "neighbours": "6 Ni at 2.34 to 2.46 Å", "replaces_atom": 134, "counts_as_the_interface": false, "energy_eV": {"r2SCAN": 0.23}}, {"relaxed_in": "r2SCAN", "place": "the interior of NiGe", "sort": "in place of Ge", "height_over_the_boundary_A": 8.4, "neighbours": "6 Ni at 2.31 to 2.48 Å", "replaces_atom": 133, "counts_as_the_interface": false, "energy_eV": {"r2SCAN": 0.2, "HSE06": 0.28}}], "change_in_an_electrons_potential_energy": {"about": "In r²SCAN, with the dopant on that lowest site: the median over the other atoms in slices of 4 Å, against the deep atoms of Ge.", "height_over_the_boundary_A": [-29, -26, -22, -17, -14, -10, -6, -2, 2, 6, 10, 14, 17], "eV": [0.0, 0.0, 0.0, 0.0, 0.0, 0.0, -0.01, -0.01, 0.03, 0.03, 0.04, 0.04, 0.04]}, "structures": {"about": "Cartesian positions in Å, both relaxed in r²SCAN. The doped one has the lowest site at the interface, and began from PET-MAD's relaxed structure. Atoms count from 1.", "cell": [[8.0261, 0.0, 0.0], [0.0, 8.0261, 0.0], [0.0, 0.0, 61.1142]], "boundary_z": 37.95, "held_atoms": [1, 2, 8, 9, 15, 16, 22, 23, 29, 30, 31, 32, 33, 34, 35, 36, 144, 145, 148, 149, 151, 152, 153, 154, 168, 169, 172, 173, 175, 176, 177, 178], "clean": ["Ge 3.985 5.715 7.808", "Ge 5.991 2.055 9.137", "Ge 5.990 4.057 10.553", "Ge 7.996 8.018 11.969", "Ge 7.996 1.998 13.388", "Ge 1.976 6.015 14.808", "Ge 1.975 8.021 16.228", "Ge 3.984 1.701 7.810", "Ge 5.990 6.068 9.138", "Ge 5.990 0.044 10.553", "Ge 7.996 4.005 11.969", "Ge 7.996 6.011 13.388", "Ge 1.976 2.002 14.808", "Ge 1.975 4.008 16.229", "Ge 7.997 5.714 7.810", "Ge 1.977 2.055 9.137", "Ge 1.977 4.057 10.553", "Ge 3.983 8.018 11.969", "Ge 3.983 1.998 13.388", "Ge 5.989 6.015 14.808", "Ge 5.988 8.021 16.229", "Ge 7.997 1.702 7.808", "Ge 1.979 6.068 9.137", "Ge 1.977 0.044 10.552", "Ge 3.983 4.005 11.969", "Ge 3.983 6.011 13.388", "Ge 5.989 2.002 14.808", "Ge 5.988 4.008 16.228", "H 3.984 4.208 7.546", "H 3.985 6.365 6.424", "H 3.985 2.345 6.423", "H 3.983 0.193 7.555", "H 7.997 6.357 6.423", "H 7.998 4.206 7.557", "H 7.997 2.353 6.425", "H 7.997 0.195 7.545", "Ge 3.982 4.007 17.649", "Ge 3.981 6.013 19.071", "Ge 5.987 1.998 20.492", "Ge 5.987 4.005 21.912", "Ge 7.994 8.017 23.334", "Ge 7.992 1.996 24.757", "Ge 1.972 6.005 26.178", "Ge 1.973 8.015 27.591", "Ge 3.988 4.002 29.017", "Ge 3.981 8.020 17.650", "Ge 3.981 2.000 19.071", "Ge 5.987 6.012 20.492", "Ge 5.986 8.018 21.915", "Ge 7.991 4.004 23.335", "Ge 7.992 6.010 24.756", "Ge 1.973 2.000 26.177", "Ge 1.970 4.002 27.607", "Ge 3.969 8.012 29.023", "Ge 7.994 4.007 17.650", "Ge 7.994 6.013 19.071", "Ge 1.974 1.999 20.492", "Ge 1.973 4.005 21.915", "Ge 3.978 8.017 23.335", "Ge 3.979 1.997 24.756", "Ge 5.986 6.013 26.178", "Ge 5.983 8.015 27.607", "Ge 7.982 3.999 29.023", "Ge 7.995 8.020 17.649", "Ge 7.994 2.000 19.071", "Ge 1.974 6.011 20.492", "Ge 1.974 8.018 21.912", "Ge 3.981 4.004 23.334", "Ge 3.979 6.009 24.757", "Ge 5.985 1.992 26.178", "Ge 5.986 4.002 27.591", "Ge 8.001 8.015 29.017", "Ge 3.977 6.003 30.444", "Ge 5.981 1.965 31.864", "Ge 5.987 4.000 33.226", "Ge 0.027 -0.008 34.689", "Ge 7.961 1.966 36.166", "Ge 1.948 5.581 37.628", "Ge 3.978 1.997 30.438", "Ge 5.988 6.033 31.862", "Ge 5.971 8.010 33.342", "Ge 7.919 3.984 34.728", "Ge 8.013 6.022 36.116", "Ge 2.004 2.338 37.580", "Ni 1.621 3.924 39.402", "Ni 3.011 1.467 39.757", "Ge 3.442 7.171 39.843", "Ge 3.871 3.699 39.835", "Ni 1.663 7.897 41.412", "Ni 1.603 3.942 43.043", "Ni 3.154 1.412 42.972", "Ni 3.164 5.394 41.358", "Ge 0.844 5.525 41.235", "Ge 3.316 7.098 43.036", "Ge 3.941 3.741 43.020", "Ge 1.482 2.252 41.350", "Ni 1.658 7.904 44.644", "Ni 3.160 5.394 44.689", "Ge 0.808 5.582 44.674", "Ge 1.494 2.205 44.670", "Ge 5.664 3.999 38.279", "Ge 7.990 1.990 30.444", "Ge 1.968 5.978 31.864", "Ge 1.974 8.013 33.226", "Ge 4.040 4.005 34.689", "Ge 3.948 5.979 36.166", "Ge 5.961 1.568 37.628", "Ge 7.991 6.010 30.438", "Ge 1.975 2.020 31.862", "Ge 1.958 3.997 33.342", "Ge 3.906 7.997 34.728", "Ge 4.000 2.009 36.116", "Ge 6.017 6.352 37.580", "Ni 5.634 7.937 39.402", "Ni 7.024 5.480 39.757", "Ge 7.455 3.158 39.843", "Ge 7.885 7.712 39.835", "Ni 5.676 3.884 41.412", "Ni 5.616 7.955 43.043", "Ni 7.167 5.425 42.972", "Ni 7.177 1.381 41.358", "Ge 4.857 1.512 41.235", "Ge 7.329 3.085 43.036", "Ge 7.954 7.754 43.020", "Ge 5.495 6.265 41.350", "Ni 5.671 3.891 44.644", "Ni 7.173 1.381 44.689", "Ge 4.821 1.569 44.674", "Ge 5.507 6.218 44.670", "Ge 1.651 8.012 38.279", "Ni 5.644 7.931 46.319", "Ni 7.140 5.427 46.346", "Ge 7.312 3.100 46.333", "Ge 7.992 7.752 46.331", "Ni 5.672 3.890 48.016", "Ni 5.629 7.937 49.647", "Ni 7.141 5.429 49.650", "Ni 7.174 1.380 47.969", "Ge 4.839 1.558 47.992", "Ge 7.332 3.082 49.636", "Ge 7.960 7.753 49.637", "Ge 5.490 6.231 47.989", "Ni 5.668 3.887 51.264", "Ni 5.629 7.942 52.956", "Ni 7.132 5.433 52.956", "Ni 7.174 1.377 51.282", "Ge 4.840 1.564 51.323", "Ge 7.310 3.095 52.956", "Ge 7.966 7.765 52.956", "Ge 5.484 6.222 51.320", "Ni 5.661 3.897 54.614", "Ni 7.165 1.387 54.614", "Ge 4.827 1.565 54.614", "Ge 5.484 6.234 54.614", "Ni 1.631 3.918 46.319", "Ni 3.127 1.414 46.346", "Ge 3.299 7.114 46.333", "Ge 3.979 3.739 46.331", "Ni 1.659 7.903 48.016", "Ni 1.616 3.924 49.647", "Ni 3.128 1.416 49.650", "Ni 3.161 5.393 47.969", "Ge 0.826 5.571 47.992", "Ge 3.319 7.095 49.636", "Ge 3.947 3.740 49.637", "Ge 1.477 2.218 47.989", "Ni 1.655 7.900 51.264", "Ni 1.616 3.929 52.956", "Ni 3.119 1.419 52.956", "Ni 3.161 5.390 51.282", "Ge 0.827 5.577 51.323", "Ge 3.296 7.108 52.956", "Ge 3.953 3.752 52.956", "Ge 1.471 2.209 51.320", "Ni 1.648 7.910 54.614", "Ni 3.151 5.400 54.614", "Ge 0.814 5.578 54.614", "Ge 1.470 2.221 54.614"], "doped": ["Ge 3.985 5.715 7.759", "Ge 5.991 2.055 9.089", "Ge 5.990 4.057 10.505", "Ge 7.996 8.018 11.922", "Ge 7.996 1.998 13.342", "Ge 1.976 6.016 14.763", "Ge 1.975 8.022 16.184", "Ge 3.984 1.701 7.761", "Ge 5.990 6.068 9.089", "Ge 5.990 0.044 10.505", "Ge 7.996 4.005 11.922", "Ge 7.996 6.012 13.342", "Ge 1.976 2.003 14.763", "Ge 1.975 4.009 16.184", "Ge 7.998 5.714 7.761", "Ge 1.977 2.055 9.089", "Ge 1.977 4.057 10.505", "Ge 3.983 8.018 11.922", "Ge 3.983 1.998 13.342", "Ge 5.989 6.016 14.763", "Ge 5.988 8.022 16.184", "Ge 7.997 1.702 7.759", "Ge 1.979 6.068 9.089", "Ge 1.977 0.044 10.505", "Ge 3.983 4.005 11.922", "Ge 3.983 6.011 13.342", "Ge 5.989 2.002 14.763", "Ge 5.988 4.009 16.184", "H 3.984 4.208 7.497", "H 3.985 6.365 6.376", "H 3.985 2.345 6.374", "H 3.983 0.193 7.507", "H 7.997 6.357 6.375", "H 7.998 4.206 7.508", "H 7.997 2.353 6.376", "H 7.998 0.195 7.496", "Ge 3.981 4.007 17.606", "Ge 3.980 6.013 19.028", "Ge 5.986 1.999 20.449", "Ge 5.985 4.006 21.870", "Ge 7.992 8.018 23.294", "Ge 7.988 1.998 24.717", "Ge 1.968 6.006 26.138", "Ge 1.968 8.016 27.552", "Ge 3.981 4.003 28.982", "Ge 3.981 8.020 17.606", "Ge 3.980 2.000 19.028", "Ge 5.986 6.013 20.449", "Ge 5.984 8.019 21.873", "Ge 7.989 4.005 23.294", "Ge 7.988 6.011 24.716", "Ge 1.969 2.001 26.138", "Ge 1.966 4.003 27.568", "Ge 3.962 8.014 28.986", "Ge 7.994 4.007 17.606", "Ge 7.993 6.013 19.027", "Ge 1.973 2.000 20.450", "Ge 1.971 4.006 21.873", "Ge 3.976 8.018 23.294", "Ge 3.975 1.998 24.715", "Ge 5.981 6.014 26.139", "Ge 5.978 8.016 27.570", "Ge 7.977 4.000 28.984", "Ge 7.994 8.020 17.606", "Ge 7.993 2.000 19.027", "Ge 1.973 6.012 20.450", "Ge 1.971 8.019 21.870", "Ge 3.979 4.005 23.293", "Ge 3.975 6.011 24.716", "Ge 5.981 1.993 26.139", "Ge 5.980 4.003 27.553", "Ge 7.996 8.016 28.980", "Ge 3.970 6.005 30.408", "Ge 5.976 1.966 31.827", "Ge 5.981 4.001 33.188", "Ge 0.018 -0.009 34.664", "Ge 7.966 1.973 36.135", "Ge 1.959 5.570 37.606", "Ge 3.971 1.997 30.404", "Ge 5.982 6.033 31.824", "Ge 5.969 8.010 33.304", "Ge 7.908 3.989 34.696", "Ge 8.019 6.019 36.097", "Ge 2.001 2.326 37.554", "Ni 1.679 3.901 39.376", "Ni 3.029 1.464 39.725", "Ge 3.446 7.175 39.817", "Ge 3.932 3.676 39.855", "Ni 1.655 7.887 41.395", "Ni 1.598 3.950 43.011", "Ni 3.162 1.405 42.958", "Ni 3.163 5.392 41.309", "Ge 0.827 5.518 41.188", "Ge 3.310 7.083 43.017", "Ge 3.918 3.750 43.027", "Ge 1.507 2.235 41.337", "Ni 1.657 7.910 44.620", "Ni 3.154 5.398 44.696", "Ge 0.813 5.581 44.662", "Ge 1.500 2.216 44.657", "As 5.676 3.986 38.215", "Ge 7.985 1.993 30.406", "Ge 1.960 5.978 31.829", "Ge 1.962 8.014 33.191", "Ge 4.037 4.007 34.656", "Ge 3.938 5.986 36.125", "Ge 5.945 1.512 37.565", "Ge 7.985 6.010 30.400", "Ge 1.966 2.023 31.829", "Ge 1.951 4.000 33.313", "Ge 3.901 7.997 34.682", "Ge 3.980 2.004 36.073", "Ge 6.004 6.414 37.541", "Ni 5.641 7.944 39.374", "Ni 6.954 5.477 39.706", "Ge 7.490 3.194 39.832", "Ge 7.891 7.702 39.810", "Ni 5.691 3.879 41.481", "Ni 5.615 7.960 43.020", "Ni 7.176 5.425 42.964", "Ni 7.185 1.398 41.303", "Ge 4.866 1.505 41.226", "Ge 7.355 3.065 43.034", "Ge 7.945 7.764 43.002", "Ge 5.484 6.258 41.357", "Ni 5.674 3.892 44.606", "Ni 7.179 1.374 44.697", "Ge 4.829 1.560 44.665", "Ge 5.506 6.227 44.657", "Ge 1.654 8.000 38.247", "Ni 5.646 7.928 46.326", "Ni 7.139 5.430 46.325", "Ge 7.309 3.107 46.322", "Ge 8.001 7.750 46.325", "Ni 5.673 3.889 48.012", "Ni 5.629 7.940 49.633", "Ni 7.143 5.427 49.655", "Ni 7.173 1.383 47.954", "Ge 4.835 1.562 47.987", "Ge 7.332 3.079 49.632", "Ge 7.958 7.756 49.632", "Ge 5.496 6.225 47.986", "Ni 5.668 3.887 51.264", "Ni 5.629 7.942 52.956", "Ni 7.132 5.433 52.956", "Ni 7.176 1.377 51.281", "Ge 4.844 1.562 51.322", "Ge 7.310 3.095 52.956", "Ge 7.966 7.765 52.956", "Ge 5.485 6.227 51.317", "Ni 5.661 3.897 54.614", "Ni 7.165 1.387 54.614", "Ge 4.827 1.565 54.614", "Ge 5.484 6.234 54.614", "Ni 1.633 3.917 46.329", "Ni 3.128 1.419 46.333", "Ge 3.295 7.123 46.327", "Ge 3.988 3.739 46.318", "Ni 1.662 7.902 48.017", "Ni 1.617 3.926 49.631", "Ni 3.130 1.415 49.655", "Ni 3.164 5.395 47.955", "Ge 0.820 5.575 47.985", "Ge 3.323 7.092 49.632", "Ge 3.947 3.744 49.633", "Ge 1.480 2.212 47.987", "Ni 1.655 7.900 51.259", "Ni 1.616 3.929 52.956", "Ni 3.119 1.420 52.956", "Ni 3.162 5.390 51.280", "Ge 0.830 5.574 51.322", "Ge 3.297 7.108 52.956", "Ge 3.953 3.752 52.956", "Ge 1.471 2.214 51.316", "Ni 1.648 7.910 54.614", "Ni 3.152 5.400 54.614", "Ge 0.814 5.578 54.614", "Ge 1.471 2.221 54.614"]}, "notes_on_the_results": {"warnings": ["In r²SCAN the Fermi level of the clean cell lies at or past a band edge of Ge. Carriers then limit the shift, which depends on the method's gap and the slab's thickness.", "In r²SCAN a site about halfway to the interior of Ge differs from the like site there by −0.16 eV, so that reference depends on its depth or its neighbours."]}, "run_times": ["r²SCAN relaxation in our DFT code, 27 runs (178 atoms): 524 to 1,414 s each on 16 vCPUs (AMD EPYC, Intel Xeon).", "search of the dopant's sites with the learned potential PET-MAD (178 atoms): 786 s on 16 vCPUs (AMD EPYC).", "r²SCAN single point in our DFT code, 14 runs (2 to 178 atoms): 5 to 409 s each on 16 vCPUs (AMD EPYC).", "r²SCAN single point in our DFT code, 13 runs (178 atoms): 260 to 471 s each on 32 vCPUs (AMD EPYC).", "HSE06 single point in our DFT code, 12 runs (178 atoms): 374 to 506 s each on 32 vCPUs (AMD EPYC).", "r²SCAN relaxation in our DFT code, 5 runs (356 atoms): 485 to 1,253 s each on 32 vCPUs (AMD EPYC).", "r²SCAN single point in our DFT code, 4 runs (356 atoms): 458 to 594 s each on 60 vCPUs (AMD EPYC, Intel Xeon).", "r²SCAN band edges of a bulk crystal in our DFT code, 2 runs (2 atoms): 6 to 7 s each on 16 vCPUs (AMD EPYC).", "HSE06 band edges of a bulk crystal in our DFT code (2 atoms): 9 s on 16 vCPUs (AMD EPYC)."]}